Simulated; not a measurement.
{"formula": "MgZn2S3", "space_group": "Cmc2_1", "property": "Bader charges", "method": {"name": "r²SCAN, with Bader's analysis of the density", "program": "our DFT code", "known_error": "In our tests on over 100 crystals, our DFT code's and VASP's mean charges of an element differed by 0.01 e in the median, and by about 0.3 e at most, in perchlorates, where our DFT code's match a calculation with all the electrons."}, "notes": ["Sites are numbered by element in the order of the structure's list, and are given only where an element's atoms differ by 0.05 e or more.", "A Bader charge is not an oxidation state: in a salt it's usually smaller, and in an alloy it also counts how the atoms share the space.", "Our own script averages the atoms' charges, and gives any maximum of the density on a bond between two like atoms of a non-metal or metalloid to those atoms.", "The remaining notes are on the crystal's structure and ground state.", "The gap in r²SCAN is typically 20 to 30% too narrow, by our tests."], "values": {"mean_charges_e": {"Mg": 1.68, "Zn": 0.97, "S": -1.21}, "charges_of_unlike_sites_e": {"S1": -1.33, "S2": -1.15}, "mean_basin_volumes_Å3": {"Mg": 6.3, "Zn": 13.2, "S": 30.3}}, "structure": {"cell": {"a": 11.644, "b": 6.723, "c": 6.317}, "sites": [["Mg", "4a", 0, 0.1704, 0], ["Zn", "8b", 0.1686, 0.3349, 0.4986], ["S", "4a", 0, 0.1779, 0.6125], ["S", "8b", 0.1726, 0.3394, 0.1278]], "relaxed_in": "r²SCAN", "starting_structure": "a calculated one from the Alexandria database"}, "ground_state": {"method": "r²SCAN", "program": "our DFT code", "energy_above_hull_meV_per_atom": 17, "magnetic_order": "none"}, "run_times": {"this_property": ["Our DFT code, r²SCAN single point with Bader charges (12 atoms, 144 k-points): 23 s on 4 vCPUs (AMD EPYC)."]}}